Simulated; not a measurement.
{"property": "core-level binding energies and their shifts (XPS)", "surface": "bare wurtzite ZnO(10-10)", "species": "Hhfac (hexafluoroacetylacetone (enol)), after a reaction on the surface. It is split into C5HF6O2 (bonded to the surface's Zn) and H (bonded to the surface's O). Within the adsorbate 1 O–H bond opened.", "structure_from": "r²SCAN+rVV10 in our DFT code relaxed it, after a search with a learned potential. That search was for the whole adsorbate and met this product on the way, so other products may lie lower, and the barrier to it wasn't calculated. In that functional it lies at -2.64 eV from the clean slab and the free adsorbate.", "series": ["Core levels of the products of the adsorption of Hhfac on the bare nonpolar faces of hexagonal semiconductors, changing the compound", "Core levels of the products of the adsorption of Hhfac on bare oxides, changing the oxide", "Core levels of the products of the adsorption of Hhfac on wurtzite ZnO(10-10), changing how the surface is ended"], "slab": "The slab was cut from the bulk crystal, with 4 bilayers, of which the lowest 2 are held. Its back is bare and relaxed. Here its cell has 64 Zn, 66 O, 5 C, 6 F and 2 H in all, on 1.34 nm², which makes 0.75 of the added species per nm².", "definition": "A binding energy is the energy that takes one electron out of that atom's core shell, with the other electrons relaxed and the nuclei held, as in the main line of an X-ray photoelectron spectrum (XPS). It counts from the clean face's vacuum level, with the substrate's own lines held where they are on the clean face, as spectra are aligned in practice. A measured spectrum counts from the sample's Fermi level, and so lies several eV lower, so it's the distances between the lines here, the substrate's included, that compare with one. A shift is this line less the other, so that a positive one is a higher binding energy. Its initial-state part is the change in the depth of the shell's Kohn–Sham level without a hole, and its final-state part is the rest, which is negative where the hole is better screened. Satellites, multiplets and vibrations are left out.", "method": "Plane-wave PAW DFT in VASP 6.6.1, in r²SCAN, HSE06 and PBEsol, all on that one structure, with a cutoff of 450 eV, real-space projectors, Gaussian smearing of 0.05 eV, the Γ point, and the Coulomb kernel cut off across the vacuum. The PAW files are Zn, O, C, F and H. Each energy is the difference of two self-consistent total energies, with and without the hole (ΔSCF). The hole is spherical and has no spin, and the rest of the core is frozen. The runs have no spin. The electron leaves the slab. Our own classical correction turns the thin slab, with a hole in every cell, into a thick solid with one hole. It treats the hole as a charge in a layered dielectric (after Komsa and Pasquarello, Phys. Rev. Lett. 110, 095505, 2013), whose permittivity is the slab's own answer to a field in r²SCAN. With a hole the bands' fillings are held, with few or no empty bands, so VASP's warnings of too few bands and of their order are expected. The energy is minimised until a step gains under 3 meV, or for at most 16 steps (twice, if those still gain over 30), in PBEsol from the ground state's orbitals, and then in each other functional from the last one's. That aims at the state which grows out of the ground state, though where the hole pulls an empty level down, electrons can drift into it. Charges are Bader's, from critic2, and count the hole's own. They're only a rough guide to a shift, since a hole makes its atom's basin swell, and the border between two atoms of one element moves easily. So a species' gain of Bader electrons overstates what the hole draws from the slab, most of all where its atom is bonded to the surface. A bond here is a distance within about 0.4 Å of the sum of two covalent radii.", "scale": "The calculation gives only differences, so each functional is made to match one measured line of each element, which no shift depends on: O 1s at 539.9 eV in H2O gas (as given by Ozaki et al., 2016); F 1s at 694.31 eV in HF gas (as given by Beach, 1985); C 1s at 290.84 eV in CH4 gas (as given by Wang and Chong, 2025); Zn 2p3/2 at 1021.8 eV from the Fermi level in zinc (as given by the X-Ray Data Booklet), with HSE06 made to match r²SCAN on ZnMe2 gas instead. ", "known_errors": "Our lab check was on OH, water and small molecules on oxides, half of them on TiO₂. r²SCAN missed 14 measured shifts between two lines of one element in one sample by 0.30 eV on average, or 11% of their mean size (HSE06 by 0.31 eV and PBEsol by 0.29 eV), and by 1.1 at most, and had the right sign in 14 of the 14 of 0.2 eV or more. It missed 4 distances between lines of unlike elements by 0.34 eV on average, or 0.16% (HSE06 by 0.26 eV and PBEsol by 0.53 eV), and by 0.5 at most. That met our own marks. It had no case like this one, with such a species on this sort of substrate, so these values' errors may be larger. The scale of Zn is set in a metallic crystal, and carries over to other materials less well. On such scales r²SCAN's binding energies of gases were off from measurements by -0.1 to +0.1 eV for Sn, -1.2 to -0.3 eV for Ti, -1.1 to -0.3 eV for Cr, +0.3 to +0.4 eV for Fe and +0.2 to +0.9 eV for Co (at most 0.3%), and no other element was tested. A distance between such a line and another element's has that error too, and shifts between like compounds should be surer. On the molecules by which we chose the PAW files, r²SCAN's shifts differed on average from those of all-electron PySCF, whose whole core relaxes, by 0.03 eV for O (2%; 8 molecules; 0.05 eV in the final-state part alone), 0.03 eV for F (3%; 8 molecules; 0.01 eV in the final-state part alone), 0.05 eV for C (1%; 10 molecules; 0.03 eV in the final-state part alone) and 0.14 eV for Zn (6%; 3 molecules; 0.29 eV in the final-state part alone). In tests on a few insulators and semiconductors, a line moved by 0.03 eV on average and 0.16 at most with the holes twice as far apart, at the same coverage (21 holes, in PBEsol); by 0.03 eV on average and 0.10 at most with a thicker slab (9 holes, in PBEsol); by 0.01 eV on average and 0.08 at most with a finer k-mesh (15 holes, in PBEsol); by 0.03 eV on average and 0.13 at most with a cutoff of 600 eV and exact projectors (9 holes, in r²SCAN). Between our thin slabs of one compound, the distance of the substrate's own lines from each other varies by up to about 0.4 eV (0.7 in SrTiO₃). No shift of a surface species from a free molecule was checked against measurements, and such a one also has the error of the face's vacuum level. The lines are for this coverage, and include the field of the species in the other cells. In three PBEsol tests outside metals, a quarter of the coverage moved a line by 0.14 to 0.37 eV, or 14 to 27% of the species' change to the vacuum level. A line also depends on its structure: bonds 0.02 Å shorter moved one molecule's Hf 4f by 0.22 eV.", "substrate": {"about": "Its own lines are of a hole on one atom near the clean slab's middle, which is only 5 Å under its outermost atoms, moved by their initial-state shifts to the mean of that element's atoms there.", "binding_energy_eV": {"Zn 2p3/2": {"r²SCAN": 1026.1, "HSE06": 1026.16, "PBEsol": 1026.03}, "O 1s": {"r²SCAN": 535.47, "HSE06": 535.37, "PBEsol": 535.62}}, "electronic_permittivity_in_the_slab's_middle_in_r²SCAN": 4.6, "change_of_the_vacuum_level_from_the_clean_face's_in_r²SCAN_eV": 0.03}, "lines": [{"line": "O 1s", "atom": "O1", "which_is": "O in C5HF6O2, bonded to C, and to Zn of the surface", "atoms_like_it_with_itself": 2, "bond_lengths_ang": {"C": [1.26], "surface Zn": [1.98]}, "height_over_the_clean_face's_outermost_heavy_atom_ang": 1.7, "binding_energy_eV": {"r²SCAN": 537.3, "HSE06": 537.29, "PBEsol": 537.26}, "shifts": [{"from": "the substrate's own line", "eV": {"r²SCAN": 1.83, "HSE06": 1.92, "PBEsol": 1.65}, "initial-state_part_in_r²SCAN_eV": 0.97, "final-state_part_in_r²SCAN_eV": 0.86}, {"from": "free Hhfac's O bonded to C", "eV": {"r²SCAN": -1.6, "HSE06": -1.62, "PBEsol": -1.68}, "initial-state_part_in_r²SCAN_eV": -0.18, "final-state_part_in_r²SCAN_eV": -1.42}], "in_r²SCAN": {"bader_charge_without_and_with_the_hole_e": [-1.19, -0.72], "species'_gain_of_bader_electrons_with_the_hole": 0.22, "range_of_the_like_atoms'_initial-state_shifts_from_this_one_eV": [0.0, 0.05], "correction_for_the_hole's_images_already_included_eV": 2.74}}, {"line": "F 1s", "atom": "F2", "which_is": "F in C5HF6O2, bonded to C", "atoms_like_it_with_itself": 6, "bond_lengths_ang": {"C": [1.35]}, "height_over_the_clean_face's_outermost_heavy_atom_ang": 2.6, "binding_energy_eV": {"r²SCAN": 693.03, "HSE06": 693.13, "PBEsol": 692.91}, "shifts": [{"from": "free Hhfac's F bonded to C (the mean of 6 such atoms, at 694.49 eV in r²SCAN, which lie from 694.41 to 694.63)", "eV": {"r²SCAN": -1.45, "HSE06": -1.4, "PBEsol": -1.54}, "initial-state_part_in_r²SCAN_eV": -0.28, "final-state_part_in_r²SCAN_eV": -1.17}], "in_r²SCAN": {"bader_charge_without_and_with_the_hole_e": [-0.66, 0.06], "species'_gain_of_bader_electrons_with_the_hole": 0.1, "range_of_the_like_atoms'_initial-state_shifts_from_this_one_eV": [-0.01, 0.25], "correction_for_the_hole's_images_already_included_eV": 2.89}}, {"line": "C 1s", "atom": "C3", "which_is": "C in C5HF6O2, bonded to O and 2 C", "atoms_like_it_with_itself": 2, "bond_lengths_ang": {"O": [1.26], "C": [1.39, 1.54]}, "height_over_the_clean_face's_outermost_heavy_atom_ang": 2.4, "rerun": "So r²SCAN and HSE06 were run again from r²SCAN's own ground state, which stops sooner, with less of that transfer, and those are the values here. Where a transfer is real, the first value may be the better one. PBEsol's correction for the images takes the new dipole too. At first r²SCAN gave 292.29 eV.", "doubt": "Its energy was slow to settle, probably as electrons drifted into a level that the hole pulls down. So every functional's value may include some or all of that transfer, and a measured line may be split, or lie higher. ", "binding_energy_eV": {"r²SCAN": 292.46, "HSE06": 292.79, "PBEsol": 292.29}, "shifts": [{"from": "free Hhfac's C bonded to O and 2 C (the mean of 2 such atoms, at 294.40 eV in r²SCAN, which lie from 294.33 to 294.47)", "eV": {"r²SCAN": -1.94, "HSE06": -1.82, "PBEsol": -2.02}, "initial-state_part_in_r²SCAN_eV": -0.37, "final-state_part_in_r²SCAN_eV": -1.57}], "in_r²SCAN": {"bader_charge_without_and_with_the_hole_e": [0.76, -0.29], "species'_gain_of_bader_electrons_with_the_hole": 0.31, "correction_for_the_hole's_images_already_included_eV": 2.74}}, {"line": "C 1s", "atom": "C4", "which_is": "C in C5HF6O2, bonded to 3 F and C", "atoms_like_it_with_itself": 2, "bond_lengths_ang": {"F": [1.33, 1.35, 1.35], "C": [1.54]}, "height_over_the_clean_face's_outermost_heavy_atom_ang": 3.1, "binding_energy_eV": {"r²SCAN": 297.43, "HSE06": 297.76, "PBEsol": 297.15}, "shifts": [{"from": "free Hhfac's C bonded to 3 F and C (the mean of 2 such atoms, at 298.93 eV in r²SCAN, which lie from 298.76 to 299.11)", "eV": {"r²SCAN": -1.51, "HSE06": -1.44, "PBEsol": -1.57}, "initial-state_part_in_r²SCAN_eV": -0.37, "final-state_part_in_r²SCAN_eV": -1.14}], "in_r²SCAN": {"bader_charge_without_and_with_the_hole_e": [1.85, 0.91], "species'_gain_of_bader_electrons_with_the_hole": 0.14, "range_of_the_like_atoms'_initial-state_shifts_from_this_one_eV": [0.0, 0.15], "correction_for_the_hole's_images_already_included_eV": 2.91}}, {"line": "C 1s", "atom": "C5", "which_is": "C in C5HF6O2, bonded to H and 2 C", "atoms_like_it_with_itself": 1, "bond_lengths_ang": {"H": [1.08], "C": [1.39, 1.4]}, "height_over_the_clean_face's_outermost_heavy_atom_ang": 2.9, "binding_energy_eV": {"r²SCAN": 289.91, "HSE06": 289.97, "PBEsol": 289.87}, "shifts": [{"from": "free Hhfac's C bonded to H and 2 C", "eV": {"r²SCAN": -1.88, "HSE06": -1.86, "PBEsol": -1.94}, "initial-state_part_in_r²SCAN_eV": -0.57, "final-state_part_in_r²SCAN_eV": -1.31}], "in_r²SCAN": {"bader_charge_without_and_with_the_hole_e": [0.09, -1.23], "species'_gain_of_bader_electrons_with_the_hole": 0.19, "correction_for_the_hole's_images_already_included_eV": 2.82}}, {"line": "Zn 2p3/2", "atom": "Zn6", "which_is": "surface Zn bonded to 3 O, and to O of the species", "atoms_like_it_with_itself": 2, "bond_lengths_ang": {"O": [1.89, 1.96, 1.99], "species O": [2.05]}, "height_over_the_clean_face's_outermost_heavy_atom_ang": 0.0, "binding_energy_eV": {"r²SCAN": 1026.32, "HSE06": 1026.4, "PBEsol": 1026.24}, "shifts": [{"from": "the substrate's own line", "eV": {"r²SCAN": 0.22, "HSE06": 0.24, "PBEsol": 0.21}, "initial-state_part_in_r²SCAN_eV": 0.06, "final-state_part_in_r²SCAN_eV": 0.16}], "in_r²SCAN": {"bader_charge_without_and_with_the_hole_e": [1.31, 1.9], "range_of_the_like_atoms'_initial-state_shifts_from_this_one_eV": [0.0, 0.3], "correction_for_the_hole's_images_already_included_eV": 2.47}}, {"line": "O 1s", "atom": "O7", "which_is": "surface O bonded to H and 3 Zn", "atoms_like_it_with_itself": 1, "bond_lengths_ang": {"H": [0.97], "Zn": [2.04, 2.05, 2.06]}, "height_over_the_clean_face's_outermost_heavy_atom_ang": 0.0, "binding_energy_eV": {"r²SCAN": 537.71, "HSE06": 537.69, "PBEsol": 537.67}, "shifts": [{"from": "the substrate's own line", "eV": {"r²SCAN": 2.25, "HSE06": 2.31, "PBEsol": 2.06}, "initial-state_part_in_r²SCAN_eV": 1.14, "final-state_part_in_r²SCAN_eV": 1.11}], "in_r²SCAN": {"bader_charge_without_and_with_the_hole_e": [-1.28, -0.84], "correction_for_the_hole's_images_already_included_eV": 2.46}}], "agreement_of_the_functionals": {"shifts_whose_sign_they_agree_on": 8, "shifts_whose_sign_they_disagree_on": 0, "their_mean_span": "0.15 eV, or 9% of the shifts' mean size"}, "clean_face's_top_atoms'_binding_energies_in_r²SCAN_eV": ["O bonded to 3 Zn, 0.0 Å deep: 534.74", "Zn bonded to 3 O, 0.3 Å deep: 1026.92", "Zn bonded to 4 O, 0.8 Å deep: 1025.75", "O bonded to 4 Zn, 1.0 Å deep: 535.83"], "structure": {"about": "In Å, with z along the outward normal. The atoms with lines are numbered, and the rest of the species and the slab's nearest atoms follow.", "cell_ang": [[12.903, 0.0, 0.0], [0.0, 10.392, 0.0], [0.0, 0.0, 24.0]], "atoms": ["O1 0.00 0.00 0.00", "F2 -0.66 -3.03 0.88", "C3 2.82 -0.56 0.62", "C4 -0.70 -1.79 1.39", "C5 1.72 -1.23 1.12", "Zn6 3.96 0.90 -1.78", "O7 0.80 2.68 -1.71", "O 2.78 0.43 -0.17", "C 0.41 -0.91 0.77", "F -1.91 -1.29 1.18", "F -0.52 -1.90 2.72", "C 4.21 -0.97 1.13", "F 4.33 -2.29 1.31", "F 5.18 -0.57 0.28", "F 4.45 -0.37 2.31", "H 1.88 -2.06 1.80", "H 0.82 2.98 -0.80", "O 4.00 2.79 -1.74", "O 5.57 0.18 -2.65", "Zn 0.86 0.62 -1.68", "O 2.38 0.21 -2.78", "Zn -0.88 3.37 -2.64", "Zn 2.48 3.36 -2.68", "O -0.79 0.22 -2.72", "O 0.79 -2.33 -1.81", "O 3.97 -2.42 -1.75", "Zn 5.61 3.37 -2.55", "Zn 5.60 -1.79 -2.54", "Zn 2.43 -1.74 -2.65", "O -2.41 2.77 -1.71", "O -2.43 -2.40 -1.78", "Zn 5.59 0.79 -4.55", "O 2.36 5.33 -2.70", "O -0.82 2.77 -4.52", "O 2.38 2.79 -4.55", "O -0.80 5.33 -2.69", "Zn 2.38 0.81 -4.62", "Zn -0.85 -1.74 -2.61", "Zn 7.21 0.96 -2.06", "Zn -2.41 0.94 -2.03"]}, "run_times": ["the ground state of a slab in VASP, in PBEsol and then r²SCAN and then HSE06, with its answer to a field (143 atoms): 3,925 s on 16 vCPUs (AMD EPYC).", "a core hole of a slab in VASP, in PBEsol and then r²SCAN and then HSE06, 7 runs (143 atoms): 2,435 to 4,689 s each on 16 vCPUs (AMD EPYC, Intel Xeon).", "a core hole of a slab in VASP, in r²SCAN and then HSE06 (143 atoms): 3,934 s on 16 vCPUs (AMD EPYC)."]}